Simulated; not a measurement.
{"formula": "AgBiP2Se6", "space_group": "R-3", "property": "one free layer's structure and bands, and the energy to peel it off the crystal", "method": {"name": "r²SCAN+rVV10, with HSE06 for the gap that is marked so", "program": "dft", "known_error": "In our tests its exfoliation energies lay within the wide scatter of measurements for three crystals and 35% under the one measurement for a fourth, the gaps of 11 monolayers were on average a fifth narrower than tunnelling spectra give on a substrate (which itself narrows them), and the ionisation energies of three dichalcogenides were within 0.15 eV of the usual values on a substrate, so that with the narrow gaps their affinities came out 0.4 to 0.6 eV too large, while wide-gap BN's ionisation energy was 1.5 eV too small. Those tests were all without HSE06."}, "notes": ["Here k is in the reciprocal vectors of the layer's cell.", "The layer is polar, so its ionisation energies and affinities are for its lower face and then its upper one, by the heights in its structure.", "The layer's other figures leave out spin–orbit coupling.", "The shortest contact between the crystal's layers is Se–Se.", "The layer was relaxed with about 14 Å of vacuum between its images, keeping its symmetry, and wasn't tested for distortions or unstable vibrations. Its cell is converged to about 0.3% by its stress, with any steps made between relaxations in fixed cells.", "The space group and the ground state are the bulk crystal's, as are the sizes of the errors in the later notes, though their warnings about the method hold for the layer too.", "The remaining notes are on the crystal's structure and ground state.", "r²SCAN+rVV10 puts Cu's and Ag's filled d levels too high, so such a compound's gap is typically 0.6 to 1.1 eV too narrow, and can close.", "With spin–orbit coupling a gap in r²SCAN+rVV10 is usually too narrow, so it needn't be nearer the real one than the gap without."], "caution": "Some of these results are doubtful; see the notes after them.", "structure": {"free_layer": {"layer_group_in_its_standard_setting": "p3", "cell": {"a": 6.665, "b": 6.665, "gamma": 120.0}, "columns": ["element", "x", "y", "height_Å"], "atoms": [["Ag", 0.3333, 0.6667, 0.227], ["Bi", 0.6667, 0.3333, -0.118], ["P", 0.0, 0.0, -1.163], ["P", 0.0, 0.0, 1.108], ["Se", 0.0312, 0.7026, -1.79], ["Se", 0.2974, 0.3286, -1.79], ["Se", 0.6714, 0.9688, -1.79], ["Se", 0.3175, 0.0097, 1.79], ["Se", 0.6923, 0.6825, 1.79], ["Se", 0.9903, 0.3077, 1.79]], "relaxed_in": "r²SCAN+rVV10"}, "bulk_crystal": {"cell": {"a": 6.665, "c": 40.044}, "sites": [["Ag", "6c", 0, 0, 0.0932], ["Bi", "6c", 0, 0, 0.4125], ["P", "6c", 0, 0, 0.2223], ["P", "6c", 0, 0, 0.2789], ["Se", "18f", 0.0009, 0.3746, 0.6274], ["Se", "18f", 0.0113, 0.6475, 0.8716]], "relaxed_in": "r²SCAN+rVV10", "starting_structure": "a measured one from the Crystallography Open Database"}}, "values": {"exfoliation_energy_meV_per_Å2": 16.9, "exfoliation_energy_meV_per_atom": 65, "layer_band_gap_eV": 1.84, "layer_gap_is_direct": null, "layer_least_direct_gap_eV": 1.87, "layer_least_direct_gap_at": "K", "layer_band_gap_hse06_eV": 2.35, "layer_band_gap_with_spin_orbit_eV": 1.41, "layer_ionisation_energy_eV": [5.86, 5.78], "layer_electron_affinity_eV": [4.01, 3.94], "layer_step_in_vacuum_level_eV": 0.08, "layer_magnetic_order": "none", "layer_thickness_between_outermost_nuclei_Å": 3.58, "layer_strain_when_freed_percent": 0.0, "layer_spacing_in_the_crystal_Å": 6.67, "shortest_contact_between_layers_Å": 3.77}, "ground_state": {"method": "r²SCAN+rVV10", "program": "dft", "energy_above_hull_meV_per_atom": 0, "magnetic_order": "none"}, "notes_on_the_results": {"notes": ["The layer's gap comes out indirect, with its valence top at a point near k = (0.18, 0.11) and its conduction bottom at K, but by under 0.1 eV, too little for the method to settle.", "In HSE06, by the DFT code, at the same positions and without spin–orbit coupling or a dipole correction, the layer's gap is 2.35 eV, direct or nearly so. The crystal's gap in HSE06 is 2.05 eV.", "In the DFT code's r²SCAN+rVV10, with no dipole correction, the layer's gap is 1.41 eV with spin–orbit coupling and 1.84 eV without.", "The remaining notes are on the crystal's structure and ground state.", "The ground state's band edges weren't searched for again with spin–orbit coupling, so its gap with that may be too wide."]}, "run_times": {"this_property": ["r²SCAN+rVV10 single point, 14 runs: from 14 s (10 atoms, 16 k-points, cell with vacuum) to 39 s (20 atoms, 32 k-points) on 4 vCPUs (AMD EPYC), summing to 4.7 min.", "r²SCAN+rVV10 single point, 6 runs (20 atoms, 32 k-points): 9 to 13 s each on 16 vCPUs (AMD EPYC), summing to 67 s.", "r²SCAN+rVV10 relaxation in a fixed cell, 2 runs (10 atoms, 16 k-points, cell with vacuum): 13 s (8 steps) and 13 s (7 steps) on 16 vCPUs (AMD EPYC).", "r²SCAN+rVV10 single point with band energies, 8 runs (10 atoms, cell with vacuum): from 11 s (12 k-points, bands at 20 k-points) to 21 s (16 k-points, bands at 45 k-points) on 16 vCPUs (AMD EPYC), summing to 1.9 min.", "HSE06 single point with band energies, 2 runs: 41 s (20 atoms, 25 k-points, bands at 3 k-points) and 50 s (10 atoms, 12 k-points, bands at 6 k-points, cell with vacuum) on 16 vCPUs (AMD EPYC).", "r²SCAN+rVV10+SOC single point with band energies, 2 runs (10 atoms, 9 k-points, cell with vacuum): 13 s (with a search for the band edges over many further k-points) and 20 s (bands at 11 k-points) on 16 vCPUs (AMD EPYC).", "Together these used 1.8 vCPU-hours."]}}